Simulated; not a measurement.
{"formula": "Y3Co7Cu2", "space_group": "R-3m", "property": "Bader charges", "method": {"name": "r²SCAN, with Bader's analysis of the density", "program": "our DFT code", "known_error": "In our tests on over 100 crystals, our DFT code's and VASP's mean charges of an element differed by 0.01 e in the median, and by about 0.3 e at most, in perchlorates, where our DFT code's match a calculation with all the electrons."}, "notes": ["Sites are numbered by element in the order of the structure's list, and are given only where an element's atoms differ by 0.05 e or more.", "A Bader charge is not an oxidation state: in a salt it's usually smaller, and in an alloy it also counts how the atoms share the space.", "Our own script averages the atoms' charges, and gives any maximum of the density on a bond between two like atoms of a non-metal or metalloid to those atoms.", "Electrons between the atoms, as in an electride, count as an atom's unless the density has a maximum there.", "The remaining notes are on the crystal's structure and ground state.", "r²SCAN puts the magnetic metals Cr, Fe and Co too low in energy beside many of their compounds, so one that has been made can seem unstable, most of all where that element is among its competing phases.", "r²SCAN can give a metal moments that are too large, or that the real one lacks, and can choose the wrong order."], "structure": {"cell": {"a": 4.901, "c": 25.665}, "sites": [["Y", "3a", 0, 0, 0], ["Y", "6c", 0, 0, 0.1382], ["Co", "3b", 0, 0, 0.5], ["Co", "18h", 0.1682, 0.8318, 0.2528], ["Cu", "6c", 0, 0, 0.3324]], "relaxed_in": "r²SCAN", "starting_structure": "a calculated one from the Alexandria database"}, "values": {"mean_charges_e": {"Y": 1.55, "Co": -0.54, "Cu": -0.43}, "charges_of_unlike_sites_e": {"Y1": 1.7, "Y2": 1.48, "Co1": -0.69, "Co2": -0.52}, "mean_basin_volumes_Å3": {"Y": 14.6, "Co": 15.3, "Cu": 13.7}}, "ground_state": {"method": "r²SCAN", "program": "our DFT code", "energy_above_hull_meV_per_atom": 38, "magnetic_order": "ferromagnetic"}, "run_times": {"this_property": ["Our DFT code, r²SCAN single point with Bader charges (12 atoms, 512 k-points, spin-polarised): 44 s on 16 vCPUs (AMD EPYC)."]}}